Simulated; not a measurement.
{"formula": "Li4Ba3Sn8", "space_group": "C2/m", "property": "electric field gradients and quadrupole couplings", "method": {"name": "r²SCAN", "program": "dft", "known_error": "In our tests on 74 crystals, 83 quadrupole couplings of various elements lay typically 10% from the measured ones, and within 25% four times in five, though small ones can be far off."}, "notes": ["The gradients are for atoms at rest. Vzz is the tensor's principal value of largest size. A coupling is the size of eQVzz/h, for the isotope's tabulated quadrupole moment Q (Stone, IAEA, INDC(NDS)-0833, 2021). A site's number counts its element's sites in the structure's order.", "Spin–orbit coupling is left out, which can move the gradients at and beside Sn. In our tests it moved some heavy elements' by next to nothing, and Bi's in Bi₂Se₃ by over half."], "caution": "Some of these results are doubtful; see the notes after them.", "structure": {"cell": {"a": 18.7, "b": 6.743, "c": 6.863, "beta": 98.29}, "sites": [["Li", "4g", 0, 0.2178, 0], ["Li", "4i", 0.2123, 0, 0.6266], ["Ba", "2c", 0, 0, 0.5], ["Ba", "4i", 0.3227, 0, 0.1906], ["Sn", "4i", 0.1288, 0, 0.9561], ["Sn", "4i", 0.4842, 0, 0.701], ["Sn", "8j", 0.1495, 0.2687, 0.3017]], "relaxed_in": "r²SCAN", "starting_structure": "a calculated one from the Materials Project"}, "values": {"sites": {"Li1": {"Vzz_1e21_V_per_m2": 0.05, "asymmetry": 0.28, "Vzz_axis": "at 48° to its shortest bond (to Sn)", "isotope": "7Li", "quadrupole_coupling_size_MHz": 0.051, "highest_NQR_line_MHz": 0.026}, "Li2": {"Vzz_1e21_V_per_m2": 0.07, "asymmetry": 0.83, "Vzz_axis": "along b", "isotope": "7Li", "quadrupole_coupling_size_MHz": 0.065, "highest_NQR_line_MHz": 0.036}, "Ba1": {"Vzz_1e21_V_per_m2": 2.1, "asymmetry": 0.96, "isotope": "137Ba", "quadrupole_coupling_size_MHz": 12.0, "highest_NQR_line_MHz": 6.86}, "Ba2": {"Vzz_1e21_V_per_m2": -1.77, "asymmetry": 0.48, "isotope": "137Ba", "quadrupole_coupling_size_MHz": 10.1, "highest_NQR_line_MHz": 5.24}, "Sn1": {"Vzz_1e21_V_per_m2": -20.5, "asymmetry": 0.22}, "Sn2": {"Vzz_1e21_V_per_m2": 7.85, "asymmetry": 0.51}, "Sn3": {"Vzz_1e21_V_per_m2": 11.8, "asymmetry": 0.77}}}, "ground_state": {"method": "r²SCAN", "program": "dft", "energy_above_hull_meV_per_atom": 0, "magnetic_order": "none"}, "notes_on_the_results": {"notes": ["At Ba1, Ba2, Sn1, Sn2 and Sn3, a coarser mesh of k-points may change the gradient by up to a quarter, or by 0.04 × 10²¹ V/m² where it is small.", "Where the asymmetry is near 1, Vzz's sign and axis say little."]}, "run_times": {"this_property": ["r²SCAN single point with electric field gradients, 2 runs (15 atoms): 16 s (240 k-points) and 30 s (480 k-points) on 16 vCPUs (AMD EPYC)."]}}